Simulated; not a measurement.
{"formula": "Ni2VGa", "space_group": "P4/mmm", "property": "Bader charges", "method": {"name": "r²SCAN, with Bader's analysis of the density", "program": "our DFT code", "known_error": "In our tests on over 100 crystals, our DFT code's and VASP's mean charges of an element differed by 0.01 e in the median, and by about 0.3 e at most, in perchlorates, where our DFT code's match a calculation with all the electrons."}, "notes": ["A Bader charge is not an oxidation state: in a salt it's usually smaller, and in an alloy it also counts how the atoms share the space.", "Our own script averages the atoms' charges, and gives any maximum of the density on a bond between two like atoms of a non-metal or metalloid to those atoms.", "Electrons between the atoms, as in an electride, count as an atom's unless the density has a maximum there.", "The remaining notes are on the crystal's structure and ground state.", "r²SCAN can give a metal moments that are too large, or that the real one lacks, and can choose the wrong order."], "caution": "The crystal's structure or ground state is in some doubt; see the notes after the results.", "values": {"mean_charges_e": {"Ni": -0.62, "V": 0.97, "Ga": 0.28}, "mean_basin_volumes_Å3": {"Ni": 13.0, "V": 10.4, "Ga": 11.7}}, "structure": {"cell": {"a": 2.703, "c": 6.59}, "sites": [["Ni", "2g", 0, 0, 0.2588], ["V", "1c", 0.5, 0.5, 0], ["Ga", "1d", 0.5, 0.5, 0.5]], "relaxed_in": "r²SCAN", "starting_structure": "a calculated one from the Alexandria database"}, "ground_state": {"method": "r²SCAN", "program": "our DFT code", "energy_above_hull_meV_per_atom": 55, "magnetic_order": "ferromagnetic"}, "notes_on_the_results": {"notes": ["The remaining notes are on the crystal's structure and ground state.", "Another structure of this formula, one built by analogy with a form of Ni₂MnGa, in space group I4/mmm, lies 44 meV per atom below the crystal.", "Another structure of this formula, a measured one (COD 1522462) in space group Fm-3m, lies 40 meV per atom below the crystal."]}, "run_times": {"this_property": ["Our DFT code, r²SCAN single point with Bader charges (4 atoms, 4,332 k-points, spin-polarised): 97 s on 4 vCPUs (Intel Xeon)."]}}